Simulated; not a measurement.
{"formula": "Ta6Nb5Al", "space_group": "Immm", "property": "orbital make-up of the electronic states", "method": {"name": "r²SCAN, with Löwdin's projections of the states", "program": "our DFT code", "known_error": "In our tests on 61 crystals, our DFT code and VASP agreed within 0.05 eV on a centre and 1 point on a share nine times in ten, but another choice of orbitals often changes a share by 10 to 60% of itself, and typically moves a centre by 0.1 eV, or by 0.3 for an early metal's d and 0.7 for a metal's p."}, "notes": ["Our DFT code projects the states on free atoms' orbitals, made orthogonal by Löwdin's method, and our own script averages over energy, so counts and shares are approximate.", "A shell's centre is the mean energy of the middle 80% of its filled states, over all its element's atoms, and its marks are the means around their 10% and 90% points. Its count includes its share of the bonds, so a formally empty shell has one too.", "Energies are from the Fermi level, and states are counted down to −17 eV. A shell may have gaps between its marks, so its centre is a mean and needn't be a level. Weight in a distant band can pull a mark far out, and the centre too.", "Densities of states are of both spins, and are converged to about 5%, except beside narrow peaks and in dips. Those at the Fermi level are averaged over about 0.1 eV, so beside a steep edge they take in its tail.", "The rest of the states lies in shells that aren't named, such as most elements' outer s, or in no orbital, as between the atoms. Most metals' empty p shells aren't projected on, so their neighbours' counts and shares take in part of that weight.", "These states are calculated without spin–orbit coupling, which would split Ta 5d."], "structure": {"cell": {"a": 4.648, "b": 9.342, "c": 9.855}, "sites": [["Ta", "4g", 0, 0.2566, 0], ["Ta", "8l", 0, 0.2486, 0.3335], ["Nb", "2b", 0, 0.5, 0.5], ["Nb", "4i", 0, 0, 0.1686], ["Nb", "4j", 0.5, 0, 0.3297], ["Al", "2c", 0.5, 0.5, 0]], "relaxed_in": "r²SCAN", "starting_structure": "a calculated one from the Alexandria database"}, "values": {"filled_shells": {"Ta 5d": {"electrons_per_atom": 4.0, "centre_eV": -1.73, "lower_mark_eV": -3.6, "upper_mark_eV": -0.3}, "Nb 4d": {"electrons_per_atom": 4.3, "centre_eV": -1.73, "lower_mark_eV": -3.7, "upper_mark_eV": -0.4}, "Al 3p": {"electrons_per_atom": 2.3, "centre_eV": -2.78, "lower_mark_eV": -5.1, "upper_mark_eV": -0.6}}, "states_at_the_fermi_level_per_eV_per_atom": 1.12, "mean_states_per_eV_per_atom_in_ranges_from_the_fermi_level": {"−1.5 to 0 eV": 1.37, "−0.3 to 0 eV": 1.31, "0 to 0.3 eV": 0.92, "0 to 1.5 eV": 0.66}, "shares_at_the_fermi_level_percent": {"Ta 5d": 49, "Nb 4d": 36, "Al 3p": 3, "the rest": 13}, "states_at_the_fermi_level_per_eV_per_atom_of_its_element": {"Ta 5d": 1.1, "Nb 4d": 0.96, "Al 3p": 0.34}}, "ground_state": {"method": "r²SCAN", "program": "our DFT code", "energy_above_hull_meV_per_atom": 61, "magnetic_order": "none"}, "notes_on_the_results": {"notes": ["Within 1.5 eV of the Fermi level the density of states, per eV and atom and averaged over about 0.1 eV, is highest (1.68) at −1.45 eV. It stays above half of that from −1.73 to +0.18 eV, which reaches beyond those 1.5 eV. Within 1.5 eV of the Fermi level it is lowest (0.31) at the upper end of that range."]}, "run_times": {"this_property": ["Our DFT code, r²SCAN single point with density of states (12 atoms, 9×9×9 k-mesh, 16×16×16 k-mesh for the density of states): 75 s on 16 vCPUs (AMD EPYC)."]}}